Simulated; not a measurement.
{"formula": "CuGa3As2Te2", "space_group": "P-4m2", "property": "surface energy and band edges", "of": {"face": "(1 0 0)", "terminations": ["CuGaAsTe, with Ga2AsTe at 2.05 Å beneath it as cut", "Ga2AsTe, with CuGaAsTe at 2.05 Å beneath it as cut"]}, "method": {"name": "r²SCAN+rVV10 on a slab, with HSE06 for the band edges that are marked so", "program": "dft", "known_error": "We haven't tested such a face's values against measurement."}, "notes": ["The surface stress is rough: in our test on one face of a metal, it went from 0.8 to 1.9 N/m with the mesh and the thickness.", "The cut breaks 4.2 Ga–As (2.47 Å), 2.1 Cu–Te (2.53 Å) and 2.1 Ga–Te (2.62 Å) bonds per nm², for the two new faces together.", "The slab's two sides differ, so its energy and stress are their means, and any pair of numbers is in the order of the terminations.", "The slab is bare and stoichiometric. A learned potential (PET-OMat) chose its cut and starting positions, from which r²SCAN+rVV10 relaxed it, with its middle held. A reconstruction may have been missed.", "The remaining notes are on the crystal's structure and ground state.", "r²SCAN+rVV10 puts Cu's and Ag's filled d levels too high, so such a compound's gap is typically 0.6 to 1.1 eV too narrow, and can close.", "With spin–orbit coupling a gap in r²SCAN+rVV10 is usually too narrow, so it needn't be nearer the real one than the gap without."], "caution": "Some of these results are doubtful; see the notes after them.", "structure": {"cell": {"a": 4.098, "c": 11.733}, "sites": [["Cu", "1a", 0, 0, 0], ["Ga", "1d", 0, 0, 0.5], ["Ga", "2f", 0.5, 0.5, 0.2653], ["As", "2g", 0, 0.5, 0.3822], ["Te", "2g", 0, 0.5, 0.8742]], "relaxed_in": "r²SCAN+rVV10", "starting_structure": "a calculated one, made by putting other elements into a structure from the Materials Project or the Crystallography Open Database and relaxing it with the learned potential PET-OMat", "slab": {"atoms": 40, "thickness_A": 20.5, "surface_cell": {"a": 4.1, "b": 11.73, "gamma": 90.0}}}, "values": {"mean_surface_energy_J_per_m2": 0.7, "ionisation_energy_eV": null, "electron_affinity_eV": null, "mean_tensile_surface_stress_averaged_over_directions_N_per_m": 1.0, "outer_atoms_move_out_from_slab_middle_A": [{"Cu": -0.43, "Ga": -0.54, "As": 0.16, "Te": 0.24}, {"Ga": {"least": -0.82, "greatest": -0.55}, "As": 0.12, "Te": 0.56}]}, "ground_state": {"method": "r²SCAN+rVV10", "program": "dft", "energy_above_hull_meV_per_atom": 16, "magnetic_order": "none"}, "notes_on_the_results": {"notes": ["Once relaxed, the slab seems to have an electric field inside, which tilts its levels from one face to the other. So its levels are unreliable, and aren't given as values.", "Relaxing moves Ga atoms by up to 1.2 Å, so the values are of a face that has rearranged, and may no longer end as it was cut.", "The slab has no gap, because its faces have states of their own or charge passes between them. Moments or a larger reconstruction could open a gap and lower the energy.", "The surface stress isn't converged with thickness: a thinner slab gives 0.7 N/m.", "The values leave out spin–orbit coupling, which takes the crystal's gap from 0.40 to 0.28 eV, and can move both band edges."]}, "run_times": {"this_property": ["The learned potential PET-OMat, first guess at the structure, which DFT may not use (8 atoms): 8 s on 4 vCPUs (AMD EPYC).", "The learned potential PET-OMat, screening and relaxations of candidate slabs, 4 runs (at most 128 atoms): from 27 s (1 face) to 3.5 min (14 faces) on 16 vCPUs, summing to 5.3 min.", "r²SCAN+rVV10 relaxation in a fixed cell (16 atoms, 16 k-points, cell with vacuum, 5 steps): 25 s on 4 vCPUs (Intel Xeon 6975P-C).", "r²SCAN+rVV10 relaxation in a fixed cell, 6 runs (cell with vacuum): from 43 s (32 atoms, 16 k-points, 5 steps) to 4.0 min (40 atoms, 36 k-points, 6 steps) on 16 vCPUs (AMD EPYC), summing to 11 min.", "r²SCAN+rVV10 single point, 9 runs: from 13 s (16 atoms, 9 k-points, cell with vacuum) to 3.8 min (8 atoms, 1,190 k-points) on 4 vCPUs, summing to 8.3 min.", "r²SCAN+rVV10 single point, 12 runs (cell with vacuum): from 19 s (40 atoms, 3 k-points) to 2.8 min (40 atoms, 70 k-points) on 16 vCPUs (AMD EPYC), summing to 17 min.", "r²SCAN+rVV10 single point with band energies, 2 runs (cell with vacuum): 41 s (32 atoms, 25 k-points, bands at 17 k-points) and 4.1 min (64 atoms, 10 k-points, bands at 18 k-points) on 16 vCPUs (AMD EPYC).", "r²SCAN+rVV10 single point with band energies (8 atoms, 147 k-points, bands at 1 k-point): 10 s on 4 vCPUs (AMD EPYC).", "HSE06 single point with band energies (8 atoms, 147 k-points, bands at 3 k-points): 2.0 min on 16 vCPUs (Intel Xeon).", "HSE06 single point, 4 runs: from 61 s (8 atoms, 147 k-points) to 79 min (40 atoms, 3 k-points, cell with vacuum) on 16 vCPUs, summing to 96 min.", "Together these used 37 vCPU-hours.", "These runs were for 5 cuts of its faces together."]}}